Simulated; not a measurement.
{"formula": "Co2MnAl", "space_group": "Fm-3m", "property": "relaxed structure and formation energy", "method": {"name": "r²SCAN", "program": "dft", "known_error": "On magnetic metals in our tests, it missed measured formation enthalpies by 0.08 eV per atom and volumes by 2% on average."}, "notes": ["A learned potential took the relaxation's first steps, and DFT finished it. No distortion of lower symmetry was looked for, except any that an order of spins or orbitals brings, so the crystal may be unstable against one.", "The hull is built from a list of measured and predicted phases of these elements, in the same method. Most of those were relaxed by a learned potential and then loosely by DFT, which in a few left the potential's cell as it was.", "In our tests the cohesive energies of 22 transition metals missed by 0.4 eV per atom on average, and a compound carries its elements' errors in proportion.", "The states at the Fermi level are averaged over about 0.1 eV.", "Our list of phases has no other structure of this formula, so none was compared.", "r²SCAN puts the magnetic metals Cr, Fe and Co too low in energy beside many of their compounds, so one that has been made can seem unstable, most of all where that element is among its competing phases. In our tests, the formation energies of CoSb, Co₂P, Zr₂Co, HfCo₂, FeGe, FeSi and Cr₃Si lay about 0.1 to 0.2 eV per atom above measured ones, but those of Pt's alloys with Cr or Fe (CrPt₃, FePt, FePt₃ and Fe₃Pt) lay about as far below.", "r²SCAN can give a metal moments that are too large, or that the real one lacks, and can choose the wrong order."], "values": {"formation_energy_eV_per_atom": -0.356, "energy_above_hull_meV_per_atom": 0, "cohesive_energy_eV_per_atom": 4.42, "band_gap_eV": 0.0, "states_at_fermi_level_per_eV_per_atom": 0.41, "unenhanced_sommerfeld_coefficient_mJ_per_K2_per_mol_of_atoms": 0.97, "density_g_per_cm3": 7.31, "volume_Å3_per_atom": 11.34, "magnetic_order": "ferromagnetic", "kind_of_order_is_decided_in_this_method": true, "net_moment_μB_per_formula_unit": 4.14, "dimensions_of_bonding": 3, "is_polar": false, "nearest_neighbours_Å": {"Co–Al": 2.45, "Co–Mn": 2.45}, "neighbours": {"Co": "4 Mn at 2.45 Å, 4 Al at 2.45 Å and 6 Co at 2.83 Å", "Mn": "8 Co at 2.45 Å and 6 Al at 2.83 Å", "Al": "8 Co at 2.45 Å and 6 Mn at 2.83 Å"}, "lowest_mixture_of_other_formulas": [{"formula": "MnCo3Al2", "space_group": "P-3m1", "share_of_atoms": 0.75, "formation_energy_eV_per_atom": -0.415, "structure_is_by_analogy": true}, {"formula": "Mn9Co7", "space_group": "Pm-3m", "share_of_atoms": 0.222, "formation_energy_eV_per_atom": -0.147, "structure_is_by_analogy": true}, {"formula": "Co", "share_of_atoms": 0.028}], "energy_above_that_mixture_meV_per_atom": -12}, "measured": ["The measured magnetic order is ferromagnetic, at 2 K, by SQUID magnetometry, on a single crystal (Li et al., arXiv:1910.10378, 2019).", "The measured net moment is 4.01 μB per formula unit, at 4.2 K, by magnetometry, on a polycrystal (Marchenkov et al., arXiv:2512.20358, 2025).", "The measured Curie temperature is 726 K (quoted by Yamashita et al., arXiv:2409.14802, 2024).", "The measured anomalous Hall conductivity is about 1600 S/cm, in size, magnetised along [001], at 2 K, by Hall measurements, on a single crystal (Li et al., Nature Communications, 2020).", "A real order can be non-collinear, or repeat over a longer distance than any of the few arrangements that are calculated.", "A measured moment includes the orbital part, which a calculation without spin–orbit coupling leaves out.", "Measured on Co2MnAl (alloy, Pm-3m): formation enthalpy -110.4 kJ/mol, or -0.2861 eV/atom (298 K, high-temperature direct synthesis calorimetry).", "Measured on Co2MnAl (alloy, Pm-3m): formation enthalpy -110.4 kJ/mol (298 K, high-temperature direct synthesis calorimetry).", "Measured: saturation moment per atom 1.018 μB.", "Measured: saturation moment per atom 0.99 μB (polycrystal, 5 K, SQUID magnetometry)."], "structure": {"cell": {"a": 5.661}, "sites": [["Co", "8c", 0.25, 0.25, 0.25], ["Mn", "4a", 0, 0, 0], ["Al", "4b", 0.5, 0.5, 0.5]], "relaxed_in": "r²SCAN", "before_relaxation": {"source": "a calculated one from the Materials Project", "space_group": "Fm-3m", "cell": {"a": 5.659}, "sites": [["Co", "8c", 0.25, 0.25, 0.25], ["Mn", "4a", 0, 0, 0], ["Al", "4b", 0.5, 0.5, 0.5]]}}, "notes_on_the_results": {"notes": ["The formation energy is relative to ferromagnetic fcc Co (lower in r²SCAN than its usual form), antiferromagnetic δ-Mn (lower in r²SCAN than its usual form) and fcc Al.", "The relaxed crystal is itself among the listed phases, one from the Materials Project, and the Materials Project or the COD lists a sample in its space group."]}, "run_times": {"relaxation_and_ground_state": ["r²SCAN single point, 11 runs: from 5 s (4 atoms, 1,024 k-points, light settings) to 3.1 min (8 atoms, 512 k-points, spin-polarised, light settings) on 4 vCPUs (Intel Xeon), summing to 9.7 min.", "r²SCAN single point, 2 runs (16 atoms, spin-polarised): 27 s (256 k-points, light settings) and 48 s (490 k-points) on 16 vCPUs.", "r²SCAN relaxation (4 atoms, 1,024 k-points, spin-polarised, 4 steps): 24 s on 4 vCPUs (Intel Xeon).", "r²SCAN relaxation, 5 runs (spin-polarised): from 35 s (4 atoms, 17×17×17 k-mesh, 4 steps) to 2.5 min (16 atoms, 210 k-points, 7 steps) on 16 vCPUs, summing to 6.3 min.", "r²SCAN single point with band energies, 2 runs (4 atoms, 17×17×17 k-mesh, spin-polarised): 22 s (bands at 5 k-points) and 25 s (bands at 145 k-points) on 4 vCPUs (Intel Xeon).", "Together these used 2.7 vCPU-hours."]}}